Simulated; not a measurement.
{"step": "Al(acac)Cl2* → AlCl2* + acac*", "abbreviations": {"acac": "acetylacetonate, C5H7O2"}, "face": "θ-CuAl₂(001)", "about": "Part of a network of reactions for the thermal atomic layer deposition of CuAl2 on itself. The slab was cut from the crystal at rev-vdW-DF2's lattice (a = 6.044, c = 4.870 Å), and is 7.1 Å thick, with its lowest 55% of atoms held and Al outermost. In rev-vdW-DF2 it had the lowest surface energy of 29 endings of 9 low-index faces that aren't polar, each in its smallest cell, at chemical potentials midway between those of the film's equilibria with its two neighbouring solids. In rev-vdW-DF2's tests of this slab with Cl, CO and an adatom, a finer k-mesh than the energies' moved an energy of adsorption by up to 0.07 eV (5.8%), a wider cell (where the site was the same) by 0.02 eV (1.8%), and more held layers by 0.10 eV (8.0%), where the percentages are of those energies' mean size. The film is taken to be this form of the crystal, though it may grow in another, or be amorphous.", "method": "Plane-wave PAW DFT in our DFT code. rev-vdW-DF2 made the structures and vibrations, from starts that learned potentials proposed, and r²SCAN+rVV10, optB88-vdW and RPBE are single points on those structures. optB88-vdW is close kin to rev-vdW-DF2, so their agreement shows little, and RPBE has no dispersion, so it binds large fragments too weakly. A star marks what is adsorbed. Each fragment is alone in its cell on a clean face, where a film that grows is crowded and rough. Energies are electronic, with no zero-point energy unless they say so. The slab is Al80Cu30, with its lowest 60 atoms held, in a cell of 1.83 nm² by 25 Å, with a dipole correction. Its k-mesh is 2×2 shifted for structures and 3×3 for energies, which are extrapolated from a Gaussian smearing of 0.2 eV. Each energy had a search for lower electronic states. rev-vdW-DF2's also tested for a magnet, and the other methods have spin only where it found one. Wavenumbers are with the slab held still, so by the reduced mass the stretch of a bond to one of its atoms is too low, by up to about half where that atom is much the lighter. Reactants and products are each at their lowest found, and apart, from runs that aren't among those timed here. Free molecules and solids were relaxed in rev-vdW-DF2 too, in cells and meshes of their own, and each method has one cutoff for them and the slab. Atoms count as bonded within 1.22 times the sum of their covalent radii plus 0.1 Å, and hollows of different stacking aren't told apart.", "search": "The learned potential PET-MAD began 32 scans, and refined the lowest, which it also tried at 24 other places. Another learned potential climbed from 32 copies of the lowest tops. DFT tried 2 of the lowest paths, and a lower one may exist. Moves between sites and conformers are taken to be faster than the step. One calculator jumped between all these structures, which is the likely cause of any warning on its trajectory's energy.", "known_errors": ["Against 15 barriers of small molecules on Ru, Rh, Ir and NiAl, derived from measurements (three are those of functionals that match molecular beams, one of them RPBE), the mean absolute error was 0.41 eV (46% of the mean size) in rev-vdW-DF2, 0.50 (55%) in r²SCAN+rVV10, 0.35 (39%) in optB88-vdW and 0.16 (18%) in RPBE. On average rev-vdW-DF2 put the 7 from the gas 0.56 eV (77%) too low, the 5 splittings on the surface 0.29 eV (31%) too low and the 3 recombinations 0.28 eV (22%) too high. In rev-vdW-DF2, 29 differences between them of over 0.2 eV (0.87 on average) were 58% off, and 86% had the right sign. So rev-vdW-DF2 missed our pass mark (0.2 eV and 25%, with differences under 50% off and 85% right in sign). RPBE met it. Trends between faces are barely tested. No measured case had a halogen, a precursor or a large ligand, or was on Mo or a silicide.", "In all 26 whole reactions that were checked against tabulated enthalpies (of metal halides, carbonyls and RuO₄), all four methods put the way from the gaseous precursor to the film too far uphill, by a mean 1.6 to 1.9 eV a molecule (47% to 57% of the mean size). Their spread doesn't show this error, and how it's shared among the steps is unknown.", "A random 162 steps were searched again on PET-MAD alone, about three times as hard and from another seed. In rev-vdW-DF2 its top was over 0.1 eV lower (about 14% of a typical barrier) in 24, and that much higher in 11. Only 10 of the lower ones were converged saddles that lead to the products, and those were at most 0.5 eV lower.", "As a test of the program alone, VASP made r²SCAN+rVV10 single points on the same structures for 1099 steps of smaller fragments without spin. Its barriers differed from our DFT code's by a mean 0.004 eV (0.6% of their mean size), and by at most 0.03."], "outcome": "The top is a saddle that was converged on DFT's forces, with a negative curvature along its mode. DFT relaxations from its two sides gave the structures before and after it. Those could stop at 0.05 eV/Å, so either may be a shelf and no true minimum. It's the highest point of a path of several stages, not all of which DFT followed. The reactants are still whole on both sides of this saddle, so it only changes how they're bound. A further search went on from there towards the products, and its top lies 0.23 eV lower in rev-vdW-DF2.", "top_above_the_reactants_eV": {"rev-vdW-DF2": 1.02, "r²SCAN+rVV10": 0.99, "optB88-vdW": 1.07, "RPBE": 1.0, "range": "0.08 eV, 8% of their mean size (0.08 eV without RPBE)"}, "top_above_the_free_molecule_eV": {"rev-vdW-DF2": -1.03, "r²SCAN+rVV10": -1.05, "optB88-vdW": -1.16, "RPBE": 0.61, "range": "1.77 eV, 184% of their mean size (0.13 eV without RPBE)", "signs": "differ, but only by RPBE's"}, "reaction_energy_eV": {"rev-vdW-DF2": 0.35, "r²SCAN+rVV10": 0.34, "optB88-vdW": 0.29, "RPBE": 0.18, "range": "0.17 eV, 59% of their mean size (0.06 eV without RPBE)", "signs": "agree"}, "rates": {"about": "By transition-state theory, at kT/h over the highest in free energy of the top and the two sides, with no tunnelling, diffusion or count of equivalent paths. Where two fragments meet, a constant is per site, and is to be multiplied by both coverages. The adsorbate's atoms vibrate harmonically on a rigid slab, with imaginary modes and those under 50 cm⁻¹ raised to that, which understates the entropy of what is loosely bound.", "°C": [200, 300, 400], "forward": {"rev-vdW-DF2_zero_point_change_to_the_top_eV": -0.03, "rev-vdW-DF2_prefactor_over_the_top_at_300_°C_per_s": "1.7e+13", "log10_rate_constant_per_s": {"rev-vdW-DF2": [2.7, 4.6, 5.9], "r²SCAN+rVV10": [2.9, 4.8, 6.1], "optB88-vdW": [2.1, 4.1, 5.5], "RPBE": [2.9, 4.8, 6.1], "range": [0.8, 0.7, 0.6], "range_without_RPBE": [0.8, 0.7, 0.6]}}, "backward": {"rev-vdW-DF2_zero_point_change_to_the_top_eV": -0.01, "rev-vdW-DF2_prefactor_over_the_top_at_300_°C_per_s": "6.3e+12", "log10_rate_constant_per_s": {"rev-vdW-DF2": [5.8, 7.0, 7.9], "r²SCAN+rVV10": [5.9, 7.1, 8.0], "optB88-vdW": [4.6, 6.0, 7.0], "RPBE": [4.2, 5.7, 6.8], "range": [1.7, 1.4, 1.2], "range_without_RPBE": [1.3, 1.1, 1.0]}}, "from_the_gas": {"about": "Of an ideal gas that is trapped at every collision, and then either leaves or takes this step, on 15 sites a nm².", "collisions_per_site_and_s_at_10_Pa": [5800.0, 5200.0, 4800.0], "log10_chance_per_collision": {"rev-vdW-DF2": [0.0, 0.0, 0.0], "r²SCAN+rVV10": [0.0, 0.0, 0.0], "optB88-vdW": [0.0, 0.0, 0.0], "RPBE": [-12.6, -11.4, -10.5], "range": [12.6, 11.4, 10.5], "range_without_RPBE": [0.0, 0.0, 0.0]}}}, "in_rev-vdW-DF2": {"apart": {"Al(acac)Cl2*": "Al to 2 Al; O to 1 Al (×2); C to 1 Al; Cl to 1 Al", "AlCl2*": "Al to 2 Al; Cl to 1 Al", "acac*": "C to 1 Al (×2); O to 2 Al; O to 1 Al"}, "along_the_path": {"before": {"eV_against_the_top_on_the_structures_mesh": -0.82, "parting_Al1–O7_Å": 1.77, "bonded": "C to 1 Al (×2); O to 1 Al; Cl to 1 Al"}, "top": {"eV_against_the_top_on_the_structures_mesh": 0.0, "parting_Al1–O7_Å": 1.79, "bonded": "Al to 3 Al; C to 1 Al (×2); O to 1 Al; Cl to 1 Al"}, "after": {"eV_against_the_top_on_the_structures_mesh": -0.69, "parting_Al1–O7_Å": 1.84, "bonded": "Al to 3 Al; O to 1 Al; C to 1 Al; O to 2 Al; Cl to 1 Al"}}, "at_the_top": {"bonds_to_the_slab_Å": {"Al1–Al(s)": [2.83, 2.9, 2.95], "C8–Al(s)": [2.29], "C10–Al(s)": [2.05], "O15–Al(s)": [1.82], "Cl17–Al(s)": [2.37]}, "own_bonds_Å": {"C2–C6": 1.5, "Al1–O7": 1.79, "C6–O7": 1.3, "C6–C8": 1.4, "C8–C10": 1.52, "C10–C11": 1.52, "C10–O15": 1.48, "Al1–Cl16": 2.13, "Al1–Cl17": 2.4}, "bader_charge_e": -2.39, "bader_charges_e": {"Al1": 1.71, "C2": 0.01, "C6": 0.7, "O7": -1.34, "C8": -0.39, "C10": -0.16, "C11": 0.03, "O15": -1.38, "Cl16": -0.81, "Cl17": -0.87}, "work_function_eV": {"clean": 4.06, "with_it": 4.16}, "largest_move_of_a_slab_atom_Å": 0.65, "wavenumbers_cm-1": "79i 48 49 72 76 97 117 131 144 154 168 178 192 218 241 261 270 298 330 423 453 479 545 563 609 704 755 798 898 956 990 1001 1014 1075 1113 1184 1342 1349 1398 1403 1407 1421 1432 1480 2910 2935 2969 2990 2993 2999 3047", "structure_Å": "Al1 0.00 0.00 2.25; C2 0.85 -3.77 3.59; H3 0.73 -3.58 4.66; H4 1.54 -4.61 3.44; H5 -0.14 -4.04 3.19; C6 1.34 -2.51 2.93; O7 0.55 -1.49 3.07; C8 2.53 -2.48 2.18; H9 3.20 -3.32 2.40; C10 3.27 -1.19 1.86; C11 3.94 -0.62 3.11; H12 4.63 -1.35 3.54; H13 3.18 -0.35 3.87; H14 4.51 0.29 2.86; O15 2.35 -0.14 1.35; Cl16 0.25 1.69 3.54; Cl17 -2.24 -0.82 2.49; Al(s) -1.85 -0.96 0.16; Al(s) 1.39 -0.41 -0.18; Al(s) -0.83 1.58 -0.04; Al(s) 1.87 -3.52 0.26; Al(s) 4.51 -1.53 0.27"}}, "notes": ["Whatever has over nine atoms other than H is in a wider cell than the rest. Each energy is taken against its own cell's clean slab.", "No barrier was sought between the gas and its adsorbed state."], "notes_on_the_results": {"doubts": ["acac* moves an atom of the slab by 0.8 Å, so it doesn't simply lie on the face as that was cut."]}, "run_times": ["a search for a fragment's poses with the learned potential PET-MAD (127 atoms): 1,161 s on 16 vCPUs (AMD EPYC).", "a search for a step's saddles with the learned potential PET-MAD, 2 runs (127 atoms): 960 to 3,376 s each on 16 vCPUs (AMD EPYC).", "rev-vdW-DF2 search for a saddle and its ends in our DFT code, with the learned potential PET-MAD choosing the steps, 3 runs (127 atoms): 932 to 1,334 s each on 16 vCPUs (AMD EPYC).", "rev-vdW-DF2 relaxation of a slab in our DFT code (110 atoms): 31 s on 16 vCPUs (AMD EPYC).", "rev-vdW-DF2 single point on a slab in our DFT code, with a search for lower electronic states, 3 runs (110 to 127 atoms): 31 to 434 s each on 16 vCPUs (AMD EPYC).", "r²SCAN+rVV10 single point on a slab in our DFT code, with a search for lower electronic states, 2 runs (110 to 127 atoms): 165 to 285 s each on 16 vCPUs (AMD EPYC).", "optB88-vdW single point on a slab in our DFT code, with a search for lower electronic states, 2 runs (110 to 127 atoms): 66 to 121 s each on 16 vCPUs (AMD EPYC).", "RPBE single point on a slab in our DFT code, with a search for lower electronic states, 2 runs (110 to 127 atoms): 41 to 89 s each on 16 vCPUs (AMD EPYC).", "searches for saddles and their ends with a learned potential, and not DFT (127 atoms): 36 s on one shared H100.", "rev-vdW-DF2 force constants of an adsorbate by finite differences in our DFT code, 3 runs (127 atoms): 1,060 to 1,268 s each on 16 vCPUs (AMD EPYC)."]}